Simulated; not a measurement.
{"formula": "C5H4O3", "space_group": "P2_1/c", "property": "orbital make-up of the electronic states", "method": {"name": "r²SCAN+rVV10, with Löwdin's projections of the states", "program": "our DFT code", "known_error": "In our tests on 61 crystals, our DFT code and VASP agreed within 0.05 eV on a centre and 1 point on a share nine times in ten, but another choice of orbitals often changes a share by 10 to 60% of itself, and typically moves a centre by 0.1 eV, or by 0.3 for an early metal's d and 0.7 for a metal's p."}, "notes": ["Our DFT code projects the states on free atoms' orbitals, made orthogonal by Löwdin's method, and our own script averages over energy, so counts and shares are approximate.", "A shell's centre is the mean energy of the middle 80% of its filled states, over all its element's atoms, and its marks are the means around their 10% and 90% points. Its count includes its share of the bonds, so a formally empty shell has one too.", "What a shell has below the lowest energy that is counted, as in the 2s bands of N, O and F, is left out, so its count can be short.", "Energies are from the valence-band top, and states are counted down to −12 eV. A shell may have gaps between its marks, so its centre is a mean and needn't be a level. Weight in a distant band can pull a mark far out, and the centre too.", "The shares of the highest filled and the lowest empty state are means over any states that are degenerate with them. Those within 0.3 eV can differ, since a flatter band nearby can outweigh that state.", "The rest of the states lies in shells that aren't named, such as most elements' outer s, or in no orbital, as between the atoms.", "The remaining notes are on the crystal's structure and ground state.", "In a crystal of molecules, the gap in r²SCAN+rVV10 was typically 35 to 45% narrower than by G₀W₀ in our tests."], "values": {"filled_shells": {"C 2p": {"electrons_per_atom": 2.6, "centre_eV": -5.02, "lower_mark_eV": -9.7, "upper_mark_eV": -0.5}, "H 1s": {"electrons_per_atom": 0.6, "centre_eV": -6.81, "lower_mark_eV": -9.9, "upper_mark_eV": -4.2}, "O 2p": {"electrons_per_atom": 4.5, "centre_eV": -4.51, "lower_mark_eV": -9.0, "upper_mark_eV": -1.4}}, "shares_within_0.3_eV_of_the_valence_band_top_percent": {"C 2p": 95, "O 2p": 5, "the rest": 1}, "shares_within_0.3_eV_of_the_conduction_band_bottom_percent": {"C 2p": 67, "O 2p": 28, "the rest": 5}, "shares_of_the_highest_filled_state_percent": {"C 2p": 97, "O 2p": 3}, "shares_of_the_lowest_empty_state_percent": {"C 2p": 68, "O 2p": 27, "the rest": 5}}, "structure": {"cell": {"a": 5.001, "b": 5.793, "c": 15.622, "beta": 87.68}, "sites": [["C", "4e", 0.0198, 0.2205, 0.3811], ["C", "4e", 0.0518, 0.5521, 0.622], ["C", "4e", 0.1512, 0.5997, 0.175], ["C", "4e", 0.2267, 0.1223, 0.4327], ["C", "4e", 0.3117, 0.7383, 0.7082], ["H", "4e", 0.0222, 0.6011, 0.4082], ["H", "4e", 0.1481, 0.0828, 0.6888], ["H", "4e", 0.4665, 0.7428, 0.7541], ["H", "4e", 0.4964, 0.697, 0.99], ["O", "4e", 0.2537, 0.5251, 0.6755], ["O", "4e", 0.2687, 0.5881, 0.9349], ["O", "4e", 0.3606, 0.2253, 0.9761]], "relaxed_in": "r²SCAN+rVV10", "starting_structure": "a measured one from the Crystallography Open Database"}, "ground_state": {"method": "r²SCAN+rVV10", "program": "our DFT code", "energy_above_hull_meV_per_atom": 250, "magnetic_order": "none"}, "notes_on_the_results": {"notes": ["The remaining notes are on the crystal's structure and ground state.", "Its volume ends 9% smaller than in the measured structure from which it began. The calculation leaves out thermal and zero-point expansion."]}, "run_times": {"this_property": ["Our DFT code, r²SCAN+rVV10 single point with density of states (48 atoms, 75 k-points, 440-point k-mesh for the density of states): 66 s on 16 vCPUs (AMD EPYC)."]}}